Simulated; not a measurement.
{"formula": "Zr6TiGa2", "space_group": "P-62m", "property": "electric field gradients and quadrupole couplings", "method": {"name": "r²SCAN", "program": "dft", "known_error": "In our tests on 74 crystals, 83 quadrupole couplings of various elements lay typically 10% from the measured ones, and within 25% four times in five, though small ones can be far off."}, "notes": ["The gradients are for atoms at rest. Vzz is the tensor's principal value of largest size. A coupling is the size of eQVzz/h, for the isotope's tabulated quadrupole moment Q (Stone, IAEA, INDC(NDS)-0833, 2021). A site's number counts its element's sites in the structure's order."], "caution": "Some of these results are doubtful; see the notes after them.", "structure": {"cell": {"a": 7.344, "c": 4.059}, "sites": [["Zr", "3f", 0.4175, 0, 0], ["Zr", "3g", 0.7507, 0, 0.5], ["Ti", "1a", 0, 0, 0], ["Ga", "2d", "1/3", "2/3", 0.5]], "relaxed_in": "r²SCAN", "starting_structure": "a calculated one from the Alexandria database"}, "values": {"sites": {"Zr1": {"Vzz_1e21_V_per_m2": -2.31, "asymmetry": 0.21, "isotope": "91Zr", "quadrupole_coupling_size_MHz": 9.82, "highest_NQR_line_MHz": 2.92}, "Zr2": {"Vzz_1e21_V_per_m2": -5.87, "asymmetry": 0.8, "isotope": "91Zr", "quadrupole_coupling_size_MHz": 25.0, "highest_NQR_line_MHz": 6.82}, "Ti": {"Vzz_1e21_V_per_m2": 1.14, "asymmetry": 0.0, "isotope": "49Ti", "quadrupole_coupling_size_MHz": 6.79, "highest_NQR_line_MHz": 1.46}, "Ga": {"Vzz_1e21_V_per_m2": 1.75, "asymmetry": 0.0, "Vzz_axis": "along c", "isotope": "69Ga", "quadrupole_coupling_size_MHz": 7.24, "highest_NQR_line_MHz": 3.62}}}, "ground_state": {"method": "r²SCAN", "program": "dft", "energy_above_hull_meV_per_atom": 90, "magnetic_order": "none"}, "notes_on_the_results": {"notes": ["By Löwdin's projections, Ga's p orbital along the axis of Vzz holds 0.91 electrons, and the two across it 0.93 each on average. These counts move charge from anions to cations, so they compare only between sites with like neighbours, and to about 0.03 electron. In our tests an imbalance of under 0.2 electron followed the gradient poorly.", "At Zr1, Zr2 and Ti, a coarser mesh of k-points may change the gradient by up to a quarter, or by 0.04 × 10²¹ V/m² where it is small.", "Where the asymmetry is near 1, Vzz's sign and axis say little."]}, "run_times": {"this_property": ["r²SCAN single point with electric field gradients (9 atoms, 2,420 k-points): 18 s on 16 vCPUs (AMD EPYC).", "r²SCAN single point with electric field gradients (9 atoms, 1,296 k-points): 32 s on 4 vCPUs (AMD EPYC).", "r²SCAN single point (9 atoms, 588 k-points): 24 s on 4 vCPUs (AMD EPYC).", "Together these used 8.5 vCPU-minutes."]}}